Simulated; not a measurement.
{"formula": "LaVI5O16", "space_group": "P2_1/c", "property": "formation and cohesive energy", "units": {"formation energy": "eV per atom", "cohesive energy": "eV per atom"}, "notes": ["These energies are for 0 K, without zero-point motion, and without spin–orbit coupling unless their method names it.", "The starting structure is a measured one from the Crystallography Open Database, with 92 atoms in the primitive cell.", "The ground states with a U are in PBE+U (U = 2.4 eV on V).", "Each ground state has the lowest of a few collinear magnetic orders, which needn't be the real crystal's.", "A method without structure_from relaxed the crystal itself. Its time sums all of its runs on this crystal, with any search of magnetic orders. A method with structure_from starts from that ground state, whose runs its time leaves out, and so does one with relaxed_again_from, which then relaxes the crystal by its own method. Runs on elements and free atoms, which many crystals share, are mostly left out too. Machines differ, so like runs' times can differ severalfold. K-points are counted before symmetry."], "calculated": {"the local density approximation": [{"method": "LDA", "program": "our DFT code", "notes": ["Its PAW files were made for PBE, and in tests two programs' LDA formation energies typically differed by 0.01 eV per atom, and by 0.02 in oxides."], "values": {"formation energy": -1.25}, "magnetic_order": "ferromagnetic, undecided", "vCPU_hours": 10, "longest_run": "Our DFT code, LDA single point with band energies (92 atoms, 36 k-points, bands at 90 k-points, spin-polarised): 7.7 min on 16 vCPUs (Intel Xeon)"}], "GGAs": [{"method": "BLYP", "program": "our DFT code", "values": {"formation energy": -0.895}, "magnetic_order": "ferromagnetic, undecided", "vCPU_hours": 7.0, "longest_run": "Our DFT code, BLYP relaxation (92 atoms, 18 k-points, spin-polarised, 11 steps): 5.5 min on 16 vCPUs (Intel Xeon)"}, {"method": "PBE", "program": "our DFT code", "values": {"formation energy": -0.931}, "magnetic_order": "ferromagnetic, undecided", "vCPU_hours": 10.0, "longest_run": "Our DFT code, PBE relaxation (92 atoms, 18 k-points, spin-polarised, 10 steps): 5.2 min on 16 vCPUs (Intel Xeon)"}, {"method": "PBEsol", "program": "our DFT code", "values": {"formation energy": -1.023}, "magnetic_order": "ferromagnetic, undecided", "vCPU_hours": 11, "longest_run": "Our DFT code, PBEsol single point (92 atoms, 36 k-points, spin-polarised): 6.3 min on 16 vCPUs (Intel Xeon)"}, {"method": "revPBE", "program": "our DFT code", "values": {"formation energy": -0.781}, "magnetic_order": "ferromagnetic, undecided", "vCPU_hours": 7.2, "longest_run": "Our DFT code, revPBE relaxation (92 atoms, 18 k-points, spin-polarised, 10 steps): 4.8 min on 16 vCPUs (Intel Xeon)"}, {"method": "RPBE", "program": "our DFT code", "values": {"formation energy": -0.778}, "magnetic_order": "ferromagnetic, undecided", "vCPU_hours": 8.5, "longest_run": "Our DFT code, RPBE relaxation (92 atoms, 18 k-points, spin-polarised, 11 steps): 5.6 min on 16 vCPUs (Intel Xeon)"}], "GGAs with dispersion forces": [{"method": "BEEF-vdW", "program": "VASP 6.6.1", "values": {"formation energy": -0.958}, "magnetic_order": "ferromagnetic, undecided"}, {"method": "PBE+D3", "program": "our DFT code", "values": {"formation energy": -0.989}, "magnetic_order": "ferromagnetic, undecided", "vCPU_hours": 10, "longest_run": "Our DFT code, PBE+D3 relaxation (92 atoms, 18 k-points, spin-polarised, 11 steps): 5.0 min on 16 vCPUs (Intel Xeon)"}, {"method": "revPBE+D3", "program": "our DFT code", "values": {"formation energy": -0.901}, "magnetic_order": "ferromagnetic, undecided", "vCPU_hours": 9.8, "longest_run": "Our DFT code, revPBE+D3 relaxation (92 atoms, 18 k-points, spin-polarised, 11 steps): 4.8 min on 16 vCPUs (Intel Xeon)"}, {"method": "vdW-DF2", "program": "VASP 6.6.1", "values": {"formation energy": -1.096}, "magnetic_order": "ferromagnetic, undecided"}], "meta-GGAs": [{"method": "LAK", "program": "VASP 6.6.1", "values": {"formation energy": -1.126}, "magnetic_order": "ferromagnetic, undecided", "notes_on_the_results": {"notes": ["Its formation energy is from double hcp La (space group P6_3/mmc, antiferromagnetic in LAK, unlike the real metal), bcc V (space group Im-3m, antiferromagnetic in LAK, unlike the real metal), solid I₂ (space group Cmce) and O₂ molecules."]}}, {"method": "MS2", "program": "VASP 6.6.1", "values": {"formation energy": -1.05}, "magnetic_order": "ferromagnetic, undecided"}, {"method": "r²SCAN", "program": "our DFT code", "values": {"formation energy": -1.033, "cohesive energy": 3.66}, "magnetic_order": "ferromagnetic, undecided", "vCPU_hours": 12, "longest_run": "Our DFT code, r²SCAN single point with band energies (92 atoms, 24 k-points, bands at 31 k-points, spin-polarised): 7.8 min on 16 vCPUs (Intel Xeon)"}, {"method": "r²SCAN+D3", "program": "our DFT code", "values": {"formation energy": -1.062}, "magnetic_order": "ferromagnetic, undecided", "vCPU_hours": 11, "longest_run": "Our DFT code, r²SCAN+D3 single point (92 atoms, 24 k-points, spin-polarised): 6.7 min on 16 vCPUs (Intel Xeon)"}, {"method": "r²SCAN+D4", "program": "our DFT code", "values": {"formation energy": -1.078}, "magnetic_order": "ferromagnetic, undecided", "vCPU_hours": 9.7, "longest_run": "Our DFT code, r²SCAN+D4 single point with band energies (92 atoms, 24 k-points, bands at 30 k-points, spin-polarised): 6.3 min on 16 vCPUs (Intel Xeon)"}, {"method": "r²SCAN+rVV10", "program": "our DFT code", "values": {"formation energy": -1.092, "cohesive energy": 3.79}, "magnetic_order": "ferromagnetic, undecided", "vCPU_hours": 13, "longest_run": "Our DFT code, r²SCAN+rVV10 single point (92 atoms, 36 k-points, spin-polarised): 9.9 min on 16 vCPUs (Intel Xeon)"}, {"method": "SCAN", "program": "VASP 6.6.1", "values": {"formation energy": -1.104}, "magnetic_order": "ferromagnetic, undecided", "notes_on_the_results": {"notes": ["Its formation energy is from double hcp La (space group P6_3/mmc), bcc V (space group Im-3m, ferromagnetic in SCAN, unlike the real metal), solid I₂ (space group Cmce) and O₂ molecules."]}}, {"method": "r²SCAN+rVV10, corrected for spin–orbit coupling", "program": "our DFT code", "structure_from": "r²SCAN+rVV10", "spin_orbit_shift_from": {"formation energy": "r²SCAN+rVV10+SOC in our DFT code"}, "values": {"formation energy": -1.078}, "vCPU_hours": 32, "longest_run": "Our DFT code, r²SCAN+rVV10+SOC single point with band energies (92 atoms, 6 k-points, bands at 20 k-points): 2.0 h on 16 vCPUs (Intel Xeon)"}, {"method": "r²SCAN, corrected for spin–orbit coupling", "program": "our DFT code", "structure_from": "r²SCAN", "spin_orbit_shift_from": {"formation energy": "r²SCAN+SOC in our DFT code"}, "values": {"formation energy": -1.019}, "vCPU_hours": 25, "longest_run": "Our DFT code, r²SCAN+SOC single point with band energies (92 atoms, 6 k-points, bands at 19 k-points): 95 min on 16 vCPUs (AMD EPYC)"}], "functionals with a Hubbard U": [{"method": "PBE+U", "program": "our DFT code", "is_fitted_to_such_measurements": true, "notes": ["The reference energies of O₂, F₂, Cl₂ and each metal with a U, and most values of U, were fitted to measured formation enthalpies, which may have included this crystal's."], "values": {"formation energy": -1.268}, "magnetic_order": "ferromagnetic, undecided", "vCPU_hours": 9.1, "longest_run": "Our DFT code, PBE+U relaxation (92 atoms, 6 k-points, spin-polarised, 10 steps): 3.6 min on 16 vCPUs (Intel Xeon)"}], "hybrid functionals": [{"method": "B3LYP", "program": "our DFT code", "values": {"formation energy": -0.931}, "magnetic_order": "ferromagnetic, undecided", "vCPU_hours": 47, "longest_run": "Our DFT code, B3LYP single point (92 atoms, 2 k-points, spin-polarised): 19 min on 32 vCPUs (Intel Xeon)"}, {"method": "HSE06", "program": "our DFT code", "values": {"formation energy": -0.915}, "magnetic_order": "ferromagnetic, undecided", "vCPU_hours": 50, "longest_run": "Our DFT code, HSE06 single point (92 atoms, 2 k-points, spin-polarised): 24 min on 32 vCPUs (AMD EPYC)", "notes_on_the_results": {"notes": ["Its formation energy is from double hcp La (space group P6_3/mmc), bcc V (space group Im-3m, ferromagnetic in the lowest state that our search found in HSE06, unlike the real metal; the moments lower it by about 35 meV per atom), solid I₂ (space group Cmce) and O₂ molecules."]}}, {"method": "HSE06+D3", "program": "our DFT code", "values": {"formation energy": -0.962}, "magnetic_order": "ferromagnetic, undecided", "vCPU_hours": 54, "longest_run": "Our DFT code, HSE06+D3 single point (92 atoms, 2 k-points, spin-polarised): 29 min on 32 vCPUs (AMD EPYC)", "notes_on_the_results": {"notes": ["Its formation energy is from double hcp La (space group P6_3/mmc), bcc V (space group Im-3m, ferromagnetic in the lowest state that our search found in HSE06+D3, unlike the real metal; the moments lower it by about 35 meV per atom), solid I₂ (space group Cmce) and O₂ molecules."]}}, {"method": "HSEsol", "program": "our DFT code", "values": {"formation energy": -0.995}, "magnetic_order": "ferromagnetic, undecided", "vCPU_hours": 823, "longest_run": "Our DFT code, HSEsol single point with band energies, unfinished (92 atoms, 4 k-points, bands at 1 k-point, spin-polarised): 10 h on 32 vCPUs (AMD EPYC)", "notes_on_the_results": {"notes": ["Its formation energy is from double hcp La (space group P6_3/mmc), bcc V (space group Im-3m, ferromagnetic in the lowest state that our search found in HSEsol, unlike the real metal), solid I₂ (space group Cmce) and O₂ molecules."]}}, {"method": "PBE0", "program": "our DFT code", "values": {}, "magnetic_order": "ferromagnetic, undecided", "vCPU_hours": 55, "longest_run": "Our DFT code, PBE0 single point (92 atoms, 2 k-points, spin-polarised): 29 min on 32 vCPUs (Intel Xeon)"}, {"method": "r²SCAN0", "program": "our DFT code", "values": {}, "magnetic_order": "ferromagnetic, undecided", "vCPU_hours": 58, "longest_run": "Our DFT code, r²SCAN0 single point (92 atoms, 2 k-points, spin-polarised): 28 min on 32 vCPUs (Intel Xeon)"}, {"method": "r²SCANh", "program": "our DFT code", "values": {"formation energy": -1.015}, "magnetic_order": "ferromagnetic, undecided", "vCPU_hours": 48, "longest_run": "Our DFT code, r²SCANh single point (92 atoms, 2 k-points, spin-polarised): 23 min on 32 vCPUs (Intel Xeon)"}, {"method": "HSE06, corrected for spin–orbit coupling", "program": "our DFT code", "structure_from": "HSE06", "spin_orbit_shift_from": {"formation energy": "r²SCAN+SOC in our DFT code"}, "values": {"formation energy": -0.901}, "vCPU_hours": 27, "longest_run": "Our DFT code, r²SCAN+SOC single point with band energies (92 atoms, 6 k-points, bands at 18 k-points): 1.7 h on 16 vCPUs (Intel Xeon)", "notes_on_the_results": {"notes": ["Its formation energy is from double hcp La (space group P6_3/mmc), bcc V (space group Im-3m, ferromagnetic in the lowest state that our search found in HSE06, unlike the real metal; the moments lower it by about 35 meV per atom), solid I₂ (space group Cmce) and O₂ molecules."]}}]}, "without_a_value": [{"methods": ["AM05 in VASP", "rev-vdW-DF2 in VASP", "optB86b-vdW in VASP", "optB88-vdW in VASP", "vdW-DF-cx in VASP", "vdW-DF3-opt2 in VASP", "rVV10 in VASP", "PBEsol in VASP", "r²SCAN in VASP", "PBE in VASP", "revTPSS in VASP"], "why": "It gave no result. It was stopped before it finished."}, {"methods": ["r²SCAN in ABINIT"]}, {"methods": ["r²SCAN-L in VASP"], "why": "Our set-up doesn't run it."}, {"methods": ["OFR2 in VASP"], "why": "Our set-up doesn't run it."}]}